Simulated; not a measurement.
{"fragment": "Rh(cyclo[CH2CH2CHCHCH2CHCHCH])(EtCp)", "formula": "RhC15H20", "abbreviations": {"EtCp": "ethylcyclopentadienyl, C7H9"}, "face": "Rh(100)", "about": "Part of a network of reactions for the thermal atomic layer deposition of Rh on itself. The slab was cut from the crystal at rev-vdW-DF2's lattice (a = 3.811 Å), and is 7.6 Å thick, with its lowest 60% of atoms held. In rev-vdW-DF2 its surface energy is 14% above that of the lowest face that was tried, (111). In rev-vdW-DF2's tests of this slab with Cl, CO and an adatom, a finer k-mesh than the energies' moved an energy of adsorption by up to 0.01 eV (0.6%), a wider cell (where the site was the same) by 0.007 eV (0.4%), and more held layers by 0.02 eV (1.1%), where the percentages are of those energies' mean size.", "method": "Plane-wave PAW DFT. rev-vdW-DF2 made the structures and vibrations, from starts that learned potentials proposed, and r²SCAN+rVV10, optB88-vdW and RPBE are single points on those structures. optB88-vdW is close kin to rev-vdW-DF2, so their agreement shows little, and RPBE has no dispersion, so it binds large fragments too weakly. A star marks what is adsorbed. Each fragment is alone in its cell on a clean face, where a film that grows is crowded and rough. Energies are electronic, with no zero-point energy unless they say so. The slab is Rh125, with its lowest 75 atoms held, in a cell of 1.82 nm² by 27.5 Å, with a dipole correction. Its k-mesh is 2×2 shifted for structures and 3×3 shifted for energies, which are extrapolated from a Gaussian smearing of 0.2 eV. Each energy had a search for lower electronic states. rev-vdW-DF2's also tested for a magnet, and the other methods have spin only where it found one. Free molecules and solids were relaxed in rev-vdW-DF2 too, in cells and meshes of their own, and each method has one cutoff for them and the slab. Atoms count as bonded within 1.22 times the sum of their covalent radii plus 0.1 Å, and hollows of different stacking aren't told apart. Wavenumbers are with the slab held still, so by the reduced mass the stretch of a bond to one of its atoms is too low, by up to about half where that atom is much the lighter.", "search": "The learned potential PET-MAD relaxed 112 starts, which were made by docking it at random sites. It then tried 96 changes to the lowest. Another learned potential relaxed 144 more starts. DFT relaxed 5 of the proposed structures.", "known_errors": ["Against 9 binding energies of H, O and small molecules on Ru, Rh and Ir, derived from measurements, the mean absolute error was 0.33 eV (29% of the mean size) in rev-vdW-DF2, 0.49 (43%) in r²SCAN+rVV10, 0.33 (29%) in optB88-vdW and 0.29 (25%) in RPBE. In rev-vdW-DF2, all of them were too strong. RPBE's error is mostly that of NH₃ and two alkanes, which it binds too weakly or not at all. In rev-vdW-DF2, 7 differences between them of over 0.2 eV (0.61 on average) were 25% off, and 100% had the right sign. So rev-vdW-DF2 missed our pass mark (0.2 eV and 25%, with differences under 50% off and 85% right in sign). Trends between faces are barely tested. No measured case had a halogen, a precursor or a large ligand, or was on Mo or a compound.", "In all 26 whole reactions that were checked against tabulated enthalpies (of metal halides, carbonyls and RuO₄), all four methods put the way from the gaseous precursor to the film too far uphill, by a mean 1.6 to 1.9 eV a molecule (47% to 57% of the mean size). Their spread doesn't show this error, and how it's shared among the steps is unknown.", "A random 75 early fragments were searched again, about three times as hard and from another seed. In rev-vdW-DF2 that found a state over 0.1 eV lower (3% of a mean formation energy) in 6 of them, by at most 0.8 eV. The larger ones among them had had about 50 to 65 starts on PET-MAD, where later ones have 112."], "first_starts_that_became_something_else_on_PET-MAD": {"Rh(cyclo[CH2CH2CHCHCHCHCHCH])(EtCp)* + H*": 5, "Rh(cyclo[CH2CH2CHCHCH2CHCHCH])(cyclo[C(CH2CH3)CCHCHCH])* + H*": 3, "Rh(cyclo[CH2CH2CHCHCH2CHCHCH])(cyclo[C(CH2CH3)CHCCHCH])* + H*": 2, "Rh(cyclo[CCH2CHCHCH2CH2CHCH])(EtCp)* + H*": 2, "others": 5}, "formation_energy_eV": {"reaction": "Rh(solid) + 15 CH4(g) → Rh(cyclo[CH2CH2CHCHCH2CHCHCH])(EtCp)* + 20 H2(g)", "rev-vdW-DF2": 11.57, "r²SCAN+rVV10": 12.73, "optB88-vdW": 11.72, "RPBE": 17.11, "range": "5.54 eV, 42% of their mean size (1.16 eV without RPBE)", "signs": "agree"}, "in_rev-vdW-DF2": {"bonded": "Rh to 4 Rh; C to 1 Rh (×6); H to 1 Rh (×2); C to 2 Rh", "bonds_to_the_slab_Å": {"Rh1–Rh(s)": [2.59, 2.68, 2.77, 2.77], "C9–Rh(s)": [2.22], "C10–Rh(s)": [2.27], "C12–Rh(s)": [2.12], "C14–Rh(s)": [2.11], "C16–Rh(s)": [2.12], "C18–Rh(s)": [2.16], "H19–Rh(s)": [1.97], "C20–Rh(s)": [2.16, 2.33], "H21–Rh(s)": [1.85]}, "own_bonds_Å": {"C2–C6": 1.54, "C6–C9": 1.51, "C9–C10": 1.44, "C10–C12": 1.46, "C12–C14": 1.49, "Rh1–H15": 1.96, "C14–H15": 1.14, "C9–C16": 1.48, "C14–C16": 1.49, "C18–H19": 1.16, "C18–C20": 1.5, "C20–H21": 1.17, "C20–C22": 1.54, "Rh1–C25": 2.17, "C22–C25": 1.52, "Rh1–C27": 2.16, "C25–C27": 1.41, "C27–C29": 1.51, "C29–C32": 1.53, "Rh1–C35": 2.13, "C18–C35": 1.48, "C32–C35": 1.54}, "bader_charge_e": -0.3, "bader_charges_e": {"Rh1": 0.25, "C2": 0.03, "C6": 0.06, "C9": -0.07, "C10": -0.1, "C12": -0.09, "C14": -0.11, "C16": -0.1, "C18": -0.12, "C20": -0.16, "C22": 0.05, "C25": -0.09, "C27": -0.09, "C29": 0.06, "C32": 0.04, "C35": -0.07}, "work_function_eV": {"clean": 5.37, "with_it": 4.26}, "d_band_centre_of_the_bonded_atoms_when_clean_eV": -1.69, "largest_move_of_a_slab_atom_Å": 0.14, "wavenumbers_cm-1": "48 64 77 79 86 101 108 135 136 152 154 193 210 216 229 277 313 316 342 351 360 373 395 401 455 456 484 538 579 591 626 651 673 738 741 761 767 768 800 804 821 831 842 852 890 896 900 913 922 939 949 960 962 984 1014 1023 1024 1051 1069 1090 1111 1120 1130 1143 1163 1180 1197 1207 1220 1225 1242 1271 1274 1279 1294 1300 1314 1334 1349 1359 1374 1408 1416 1425 1443 1450 1454 1461 2206 2238 2470 2867 2897 2900 2913 2935 2940 2945 2946 2950 2990 2998 3007 3013 3015 3018 3029 3082", "poses_and_their_eV_above_it_on_the_structures_mesh": [["Rh to 4 Rh; C to 1 Rh (×6); H to 1 Rh (×2); C to 2 Rh", 0.0], ["Rh to 4 Rh; C to 1 Rh (×6); C to 2 Rh", 0.14], ["Rh to 4 Rh; C to 1 Rh (×7)", 0.23], ["Rh to 4 Rh; C to 1 Rh (×6)", 0.27]], "structure_Å": "Rh1 0.00 0.00 1.94; C2 5.02 3.03 4.40; H3 5.98 3.21 4.91; H4 4.73 1.98 4.57; H5 4.26 3.67 4.86; C6 5.15 3.32 2.89; H7 5.48 4.36 2.75; H8 5.94 2.68 2.45; C9 3.85 3.10 2.17; C10 2.78 4.06 2.14; H11 2.87 5.07 2.52; C12 1.49 3.37 2.04; H13 0.61 3.75 2.57; C14 1.77 1.91 1.99; H15 1.22 1.28 2.78; C16 3.26 1.75 2.03; H17 3.69 0.90 2.58; C18 -2.62 0.55 1.86; H19 -3.62 1.16 1.87; C20 -2.87 -0.92 1.81; H21 -4.02 -1.12 1.84; C22 -2.28 -1.85 2.88; H23 -2.76 -1.66 3.86; H24 -2.54 -2.88 2.61; C25 -0.76 -1.75 2.98; H26 -0.24 -2.61 2.55; C27 -0.03 -0.95 3.88; H28 0.99 -1.28 4.09; C29 -0.64 -0.02 4.91; H30 0.14 0.68 5.25; H31 -0.95 -0.59 5.81; C32 -1.82 0.77 4.33; H33 -2.77 0.23 4.48; H34 -1.93 1.73 4.86; C35 -1.63 1.06 2.83; H36 -1.42 2.13 2.66; Rh(s) -1.58 -1.38 0.14; Rh(s) -1.62 1.28 0.09; Rh(s) 1.16 -1.43 -0.01; Rh(s) 1.19 1.31 0.05; Rh(s) 3.86 4.00 0.14; Rh(s) 1.14 3.98 0.04; Rh(s) 3.83 1.29 0.03; Rh(s) -4.29 1.34 0.03; Rh(s) -4.31 -1.46 0.05"}, "notes_on_the_results": {"doubts": ["It is 0.14 eV higher in rev-vdW-DF2 in the lowest pose found with no bond past the usual limit."]}, "run_times": ["a search for a fragment's poses with the learned potential PET-MAD (161 atoms): 2,453 s on 16 vCPUs (Intel Xeon).", "relaxations with a learned potential, and not DFT (161 atoms): 42 s on one shared H100.", "rev-vdW-DF2 relaxation of a slab, 6 runs (125 to 161 atoms): 209 to 1,377 s each on 16 vCPUs (AMD EPYC, Intel Xeon).", "a run of the DFT code that needed more memory, 2 runs (125 to 161 atoms): 351 to 1,071 s each on 16 vCPUs (AMD EPYC, Intel Xeon).", "rev-vdW-DF2 single point on a slab, with a search for lower electronic states, 2 runs (125 to 161 atoms): 446 to 957 s each on 32 vCPUs (AMD EPYC, Intel Xeon).", "r²SCAN+rVV10 single point on a slab, with a search for lower electronic states, 2 runs (125 to 161 atoms): 551 to 1,730 s each on 16 vCPUs (Intel Xeon).", "optB88-vdW single point on a slab, with a search for lower electronic states, 2 runs (125 to 161 atoms): 224 to 234 s each on 16 vCPUs (AMD EPYC).", "RPBE single point on a slab, with a search for lower electronic states, 2 runs (125 to 161 atoms): 101 to 210 s each on 16 vCPUs (AMD EPYC).", "rev-vdW-DF2 single point on a slab, with a search for lower electronic states (125 atoms): 273 s on 16 vCPUs (Intel Xeon).", "rev-vdW-DF2 force constants of an adsorbate by finite differences in the DFT code, 6 runs (161 atoms): 1,587 to 2,642 s each on 16 vCPUs (AMD EPYC, Intel Xeon)."]}